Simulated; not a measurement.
{"step": "MoO2Cl2* → MoO2Cl* + Cl*", "covered_by": "Cl*, 10 in the cell, or 7.4 a nm²", "face": "Mo₃Si(110)", "about": "Part of a network of reactions for the thermal atomic layer deposition of Mo3Si on itself. The slab was cut from the crystal at rev-vdW-DF2's lattice (a = 4.891 Å), and is 6.7 Å thick, with its lowest 44% of atoms held and Si outermost. In rev-vdW-DF2 it had the lowest surface energy of 15 endings of 5 low-index faces that aren't polar, each in its smallest cell, at chemical potentials midway between those of the film's equilibria with its two neighbouring solids. In rev-vdW-DF2's tests of this slab with Cl, CO and an adatom, a finer k-mesh than the energies' moved an energy of adsorption by up to 0.008 eV (0.5%), a wider cell (where the site was the same) by 0.005 eV (0.3%), and more held layers by 0.05 eV (3.1%), where the percentages are of those energies' mean size.", "method": "Plane-wave PAW DFT in our DFT code. rev-vdW-DF2 made the structures and vibrations, from starts that learned potentials proposed, and r²SCAN+rVV10, optB88-vdW and RPBE are single points on those structures. optB88-vdW is close kin to rev-vdW-DF2, so their agreement shows little. RPBE has no dispersion, so it binds large fragments too weakly, to the slab and to each other. A star marks what is adsorbed. Energies are electronic, with no zero-point energy unless they say so. PET-MAD ran with D3 dispersion. The slab is Mo48Si24, with its lowest 32 atoms held, in a cell of 1.35 nm² by 22.5 Å, with a dipole correction. Its k-mesh is 2×2 shifted for structures and 3×3 shifted for energies, which are extrapolated from a Gaussian smearing of 0.2 eV. Each energy had a search for lower electronic states. rev-vdW-DF2's also tested for a magnet, and the other methods have spin only where it found one. In a bond or a structure the slab's atoms are marked (s) and the layer's (l), and z is from the slab's highest atom under the layer alone. Atoms count as bonded within 1.22 times the sum of their covalent radii plus 0.1 Å, and hollows of different stacking aren't told apart. Wavenumbers are with the slab held still, so by the reduced mass the stretch of a bond to one of its atoms is too low, by up to about half where that atom is much the lighter. The layer is held still too, so the stretch of a heavy atom's bond to one of its light atoms can be several times too low. The layer's copies are spectators, and whatever the equation names is added to them. Every structure has that same count, which stay whole on the slab but are arranged anew, and its energy is taken against the layer alone, as its own search arranged it, which needn't be the lowest way. What is added can squeeze the spectators into the rest of a small cell, which can cost more than on a wide face at this coverage. Only a metal atom that is added, bare or in a complex, may bond to spectators, and not if one of its ligands is their like. Any other bond to one counts as another species, and so as another step. Whether such a layer would form, or last at a process's temperature, isn't tested here. Each reactant and product is at its lowest found, in a cell of its own with the whole layer. But MoO2Cl2* was sought by landing the free molecule, so a lower form may lie behind a barrier. A path may pass through such a form, and the values still count from the given one.", "the_layer_alone_in_rev-vdW-DF2": {"copies_by_their_bonds": {"Cl to 1 Mo and 1 Si": 6, "Cl to 1 Mo": 2, "Cl to 1 Si": 2}}, "search": "The learned potential PET-MAD began 18 scans and 40 guesses with the bonds half made, tried tops in 64 further arrangements of the spectators, and refined the lowest. DFT tried 2 of its lowest paths, and a lower one may exist. Moves between sites, of the spectators too, are taken to be faster than the step.", "known_errors": ["Against 15 barriers of small molecules on Ru, Rh, Ir and NiAl, derived from measurements (three are those of functionals that match molecular beams, one of them RPBE), the mean absolute error was 0.41 eV (46% of the mean size) in rev-vdW-DF2, 0.50 (55%) in r²SCAN+rVV10, 0.35 (39%) in optB88-vdW and 0.16 (18%) in RPBE. On average rev-vdW-DF2 put the 7 from the gas 0.56 eV (77%) too low, the 5 splittings on the surface 0.29 eV (31%) too low and the 3 recombinations 0.28 eV (22%) too high. In rev-vdW-DF2, 29 differences between them of over 0.2 eV (0.87 on average) were 58% off, and 86% had the right sign. So rev-vdW-DF2 missed our pass mark (0.2 eV and 25%, with differences under 50% off and 85% right in sign). RPBE met it. Trends between faces are barely tested. No measured case had a halogen, a precursor or a large ligand, or was on Mo or a silicide.", "In all 26 whole reactions that were checked against tabulated enthalpies (of metal halides, carbonyls and RuO₄), all four methods put the way from the gaseous precursor to the film too far uphill, by a mean 1.6 to 1.9 eV a molecule (47% to 57% of the mean size). Their spread doesn't show this error, and how it's shared among the steps is unknown.", "That check is of clean faces. Among spectators only two values were checked, water's binding among O on Ru and CO's barrier to burning among O on Rh (with 0.44 of a layer, against the measured 0.5), and the mean absolute error was 0.18 eV (20% of the mean size) in rev-vdW-DF2, 0.33 (37%) in r²SCAN+rVV10, 0.18 (21%) in optB88-vdW and 0.27 (30%) in RPBE. These are too few for a pass.", "A lower arrangement may exist. A fragment that is no step's reactant has seldom had such a start.", "Of 161 random states and tops on covered faces, a search twice as long from another seed found one lower by over 0.1 eV for 29 (18%), by 1.12 eV at most, and only a higher one for 25. It found one for 1 of the 2 that had none.", "In 14 random cases with no spin in the narrower cells, VASP's r²SCAN+rVV10 gave the saddles' heights over their two ends within 0.008 eV of this program's on average (1.0% of their mean size), and 0.04 eV at worst."], "outcome": "The top is a saddle that was converged on DFT's forces, with a negative curvature along its mode. DFT relaxations from its two sides gave the structures before and after it. Those could stop at 0.05 eV/Å, so either may be a shelf and no true minimum. The saddle's mode hardly changes the reacting Mo–Cl distance, so it's mainly another motion, such as a turn, a slide or an approach to the slab.", "top_above_the_reactants_eV": {"covered": {"rev-vdW-DF2": 1.56, "r²SCAN+rVV10": 1.68, "optB88-vdW": 1.5, "RPBE": 1.53, "range": "0.18 eV, 11% of their mean size (0.18 eV without RPBE)"}, "clean": {"rev-vdW-DF2": 0.3, "r²SCAN+rVV10": 0.3, "optB88-vdW": 0.32, "RPBE": -0.01}}, "top_above_the_free_molecule_eV": {"covered": {"rev-vdW-DF2": 0.55, "r²SCAN+rVV10": 0.4, "optB88-vdW": 0.59, "RPBE": 3.28, "range": "2.88 eV, 239% of their mean size (0.19 eV without RPBE)", "signs": "agree"}, "clean": {"rev-vdW-DF2": -2.67, "r²SCAN+rVV10": -2.89, "optB88-vdW": -2.64, "RPBE": -0.98}}, "rise_of_the_top_from_the_clean_face_eV": {"rev-vdW-DF2": 3.22, "r²SCAN+rVV10": 3.29, "optB88-vdW": 3.22, "RPBE": 4.26, "range": "1.04 eV, 30% of their mean size (0.07 eV without RPBE)", "signs": "agree"}, "rates": {"about": "By transition-state theory, at kT/h over the highest in free energy of the top and the two sides, with no tunnelling, diffusion or count of equivalent paths. Where two fragments meet, a constant is per site, and is to be multiplied by both coverages. The adsorbate's atoms vibrate harmonically on a rigid slab, with imaginary modes and those under 50 cm⁻¹ raised to that, which understates the entropy of what is loosely bound. They leave out the layer's own vibrations and the entropy of its arrangements. The products apart have no energy here, so no rise to them is counted.", "°C": [200, 300, 400], "forward": {"rev-vdW-DF2_zero_point_change_to_the_top_eV": -0.02, "rev-vdW-DF2_prefactor_over_the_top_at_300_°C_per_s": "6.4e+12", "log10_rate_constant_per_s": {"rev-vdW-DF2": [-3.6, -0.7, 1.3], "r²SCAN+rVV10": [-4.8, -1.7, 0.5], "optB88-vdW": [-3.0, -0.2, 1.8], "RPBE": [-3.3, -0.5, 1.5], "range": [1.8, 1.5, 1.3], "range_without_RPBE": [1.8, 1.5, 1.3]}}, "from_the_gas": {"about": "Of an ideal gas that is trapped at every collision, and then either leaves or takes this step, on 15 sites a nm². It assumes a free way to where the path begins, which may be a ready hole in the layer, so the real chance may be orders of magnitude lower.", "collisions_per_site_and_s_at_10_Pa": [5700.0, 5200.0, 4800.0], "log10_chance_per_collision_if_the_way_in_is_free": {"rev-vdW-DF2": [-12.7, -11.5, -10.6], "r²SCAN+rVV10": [-11.1, -10.2, -9.5], "optB88-vdW": [-13.2, -11.9, -11.0], "RPBE": [-41.8, -35.5, -31.1], "range": [30.7, 25.3, 21.6], "range_without_RPBE": [2.1, 1.7, 1.5]}}}, "in_rev-vdW-DF2": {"apart": {"MoO2Cl2*": "Mo to 3 Mo and 3 Si; Cl to 1 Mo and 1 Si; O to 1 Mo and 1 Si (×2)"}, "along_the_path": {"before": {"eV_against_the_top_on_the_structures_mesh": -0.2, "parting_Mo1–Cl2_Å": 2.33, "bonded": "Mo to 3 Mo and 2 Si; O to 1 Si; O to 2 Mo and 1 Si"}, "top": {"eV_against_the_top_on_the_structures_mesh": 0.0, "parting_Mo1–Cl2_Å": 2.38, "bonded": "Mo to 3 Mo and 2 Si; O to 1 Si; O to 2 Mo and 1 Si"}, "after": {"eV_against_the_top_on_the_structures_mesh": -1.21, "parting_Mo1–Cl2_Å": 4.0, "bonded": "Mo to 3 Mo and 2 Si; Cl to 1 Mo; O to 1 Si; O to 1 Mo and 1 Si"}}, "at_the_top": {"bonds_to_the_slab_Å": {"Mo1–Si(s)": [2.33, 2.98], "Mo1–Mo(s)": [3.11, 3.17, 3.33], "O4–Si(s)": [1.65], "O5–Si(s)": [1.71], "O5–Mo(s)": [2.16, 2.29]}, "own_bonds_Å": {"Mo1–Cl2": 2.38, "Mo1–Cl3": 2.35, "Mo1–O4": 1.97, "Mo1–O5": 2.1}, "bader_charge_e": -2.38, "bader_charges_e": {"Mo1": 1.27, "Cl2": -0.5, "Cl3": -0.45, "O4": -1.3, "O5": -1.4}, "work_function_eV": {"the_layer_alone": 5.65, "with_it": 5.76}, "wavenumbers_cm-1": "50i 78 91 103 149 191 220 245 284 297 330 441 506 640 650", "to_the_nearest_spectators_Å": ["O5–Cl(l) 2.97", "O4–Cl(l) 3.05", "Cl2–Cl(l) 3.25"], "structure_Å": "Mo1 0.00 0.00 1.20; Cl2 1.97 -0.66 2.36; Cl3 0.07 1.71 2.80; O4 -1.92 0.37 1.40; O5 0.35 -1.90 0.38; Mo(s) -0.82 0.47 -1.77; Mo(s) 1.11 -1.02 -1.59; Mo(s) -1.43 -2.26 -0.79; Si(s) 1.30 1.38 -0.16; Si(s) -2.71 0.08 -0.03; Si(s) 1.14 -3.38 0.06; Cl(l) -0.13 -4.57 1.58; Cl(l) -4.97 0.36 1.63; Cl(l) 2.78 -3.68 1.47"}}, "notes": ["In RPBE the reactant lies above the free molecule at this structure, so barriers and rates from that state mean little there."], "doubts": ["Some of these results are doubtful; see the notes after them."], "notes_on_the_results": {"doubts": ["On PET-MAD 12 of 112 starts of MoO2Cl2* on the clean face broke up, so it may split as it lands. Its state is only the lowest that stayed whole."]}, "run_times": ["a search for a fragment's layers with the learned potential PET-MAD (92 atoms): 3,029 s on 16 vCPUs (AMD EPYC).", "anneals by molecular dynamics, and relaxations with a learned potential, and not DFT (82 atoms): 42 s on one shared H100.", "relaxations with a learned potential, and not DFT (82 atoms): 2 s on one shared H100.", "rev-vdW-DF2 relaxation of a slab in our DFT code, 5 runs (82 atoms): 70 to 98 s each on 16 vCPUs (AMD EPYC).", "rev-vdW-DF2 single point on a slab in our DFT code, with a search for lower electronic states, 3 runs (82 to 87 atoms): 22 to 552 s each on 16 vCPUs (AMD EPYC, Intel Xeon).", "a search for a fragment's poses with the learned potential PET-MAD (77 atoms): 791 s on 16 vCPUs (AMD EPYC).", "a search for a step's saddles with the learned potential PET-MAD, 2 runs (77 to 87 atoms): 456 to 1,456 s each on 16 vCPUs (AMD EPYC).", "a search for a fragment's poses among spectators with the learned potential PET-MAD (87 atoms): 564 s on 16 vCPUs (AMD EPYC).", "rev-vdW-DF2 search for a saddle and its ends in our DFT code, with the learned potential PET-MAD choosing the steps (87 atoms): 1,082 s on 16 vCPUs (AMD EPYC).", "r²SCAN+rVV10 single point on a slab in our DFT code, with a search for lower electronic states, 2 runs (82 to 87 atoms): 192 to 342 s each on 16 vCPUs (AMD EPYC, Intel Xeon).", "optB88-vdW single point on a slab in our DFT code, with a search for lower electronic states, 2 runs (82 to 87 atoms): 61 to 70 s each on 16 vCPUs (AMD EPYC).", "RPBE single point on a slab in our DFT code, with a search for lower electronic states, 2 runs (82 to 87 atoms): 46 to 73 s each on 16 vCPUs (AMD EPYC, Intel Xeon).", "rev-vdW-DF2 force constants of an adsorbate by finite differences in our DFT code (87 atoms): 995 s on 16 vCPUs (Intel Xeon)."]}